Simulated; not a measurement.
{"formula": "CaPdAl2", "space_group": "Pnma", "property": "Bader charges", "method": {"name": "r²SCAN, with Bader's analysis of the density", "program": "our DFT code", "known_error": "In our tests on over 100 crystals, our DFT code's and VASP's mean charges of an element differed by 0.01 e in the median, and by about 0.3 e at most, in perchlorates, where our DFT code's match a calculation with all the electrons."}, "notes": ["Sites are numbered by element in the order of the structure's list, and are given only where an element's atoms differ by 0.05 e or more.", "A Bader charge is not an oxidation state: in a salt it's usually smaller, and in an alloy it also counts how the atoms share the space.", "Our own script averages the atoms' charges, and gives any maximum of the density on a bond between two like atoms of a non-metal or metalloid to those atoms.", "Electrons between the atoms, as in an electride, count as an atom's unless the density has a maximum there."], "caution": "The crystal's structure or ground state is in some doubt; see the notes after the results.", "values": {"mean_charges_e": {"Ca": 1.36, "Pd": -3.04, "Al": 0.84}, "charges_of_unlike_sites_e": {"Pd1": -2.85, "Pd2": -3.22}, "mean_basin_volumes_Å3": {"Ca": 14.1, "Pd": 33.2, "Al": 15.9}}, "structure": {"cell": {"a": 15.431, "b": 7.254, "c": 5.658}, "sites": [["Ca", "4c", 0.1039, 0.25, 0.227], ["Ca", "4c", 0.367, 0.25, 0.5304], ["Pd", "4c", 0.1889, 0.25, 0.7681], ["Pd", "4c", 0.4284, 0.25, 0.0166], ["Al", "8d", 0.0451, 0.0615, 0.7088], ["Al", "8d", 0.2119, 0.5552, 0.5452]], "relaxed_in": "r²SCAN", "starting_structure": "a calculated one from the Alexandria database"}, "ground_state": {"method": "r²SCAN", "program": "our DFT code", "energy_above_hull_meV_per_atom": 14, "magnetic_order": "none"}, "notes_on_the_results": {"notes": ["The remaining notes are on the crystal's structure and ground state.", "Another structure of this formula, one built by analogy with a form of CaPdIn₂, in space group Cmcm, lies 13 meV per atom below the crystal."]}, "run_times": {"this_property": ["Our DFT code, r²SCAN single point with Bader charges (32 atoms, 168 k-points): 72 s on 16 vCPUs (Intel Xeon)."]}}